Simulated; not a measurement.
{"material": "monolayer GeSe on TaN(110)", "family": "contacts to monolayer semiconductors", "design": {"channel": "GeSe", "contact": "TaN", "face": "(110)"}, "system": "monolayer GeSe on TaN(110)", "channel": "GeSe", "contact": "TaN", "contact_structure": "rock salt", "contact_face": "(110)", "method": "One unstrained sheet on a slab of the contact, relaxed in r²SCAN+rVV10 by our DFT code, with 0.1 eV of Gaussian smearing, from a structure that the learned potential PET-MAD had chosen and relaxed. The free sheet's HSE06 band edges, with spin–orbit shifts from r²SCAN in VASP, are placed by the electrostatic potential at the sheet's innermost atoms. The values are the cells' weighted mean.", "check_against_measurements": {"summary": "Against published spectra of 18 monolayers on clean conductors (such as those of Bruix et al.), hole barriers were 0.20 eV off (root mean square, and 0.64 at worst), and the change from one channel to another 0.13 eV off, while three monolayer transistors' electron barriers (Xing et al. and Liu et al.) were 0.16 to 0.63 eV under the calculated ones. The change from one contact to another is much less sure: in those spectra it was 0.23 eV off, no better than predicting no change (0.20), and in devices, mostly of thicker flakes that were calculated as one sheet, it was 0.34 eV off against 0.42, a gain that rests on one laboratory's series, with only 5 of 14 large calculated changes measured at half their size or more. One more measured contact gave no result, as its relaxation didn't settle. A later comparison, with one spectrum each of MoSSe, WSSe, PtTe₂, phosphorene, arsenene and PbI₂ (such as that of Sakano et al.), was worse: their hole barriers were 0.38 eV off (0.73 for phosphorene), and a change of channel 0.41 eV, against 0.73 for predicting none. Beyond those, only the dichalcogenides of Mo and W, PtSe₂, InSe and GaSe were compared. The other properties, the metallic compounds and most of the other contacts weren't.", "properties": {"electron barrier": {"bar": "missed, with an error of 0.23 eV in a change of contact in spectra, against 0.20 for predicting no change, though it met the bar in devices and, over all the spectra, for a change of channel", "least_change_taken_as_resolved": "0.45 eV"}, "hole barrier": {"bar": "missed, with an error of 0.23 eV in a change of contact in spectra, against 0.20 for predicting no change, though it met the bar in devices and, over all the spectra, for a change of channel", "least_change_taken_as_resolved": "0.45 eV"}}, "failed": {"a barrier's change between two contacts, against spectra": "an error in a change of 0.23 eV, against a bar of 0.40 and 0.20 for predicting no change, though it beat that against devices"}}, "limits": "This is an ideal, clean and static contact to an undoped sheet, unlike a metal that is evaporated straight onto one. The free sheet's edges are moved rigidly, which leaves out the contact's screening of the gap and the mixing of their states. Barriers read from transistors can be far lower. Only pure Fe, Co and Ni have spin, and no charge density wave is looked for, though a contact's free top layer can relax into one. The sheet can shift one thin slab's work function by up to about 0.3 eV.", "caution": "Some of these results are doubtful; see the notes after them.", "definitions": "The electron barrier is the sheet's conduction edge less the Fermi level, and the hole barrier the Fermi level less its valence edge. The spacing is between the two facing planes of atoms. The work of separation parts the two without letting either relax.", "free_sheet": {"structure": "puckered", "lattice_A": [3.768, 4.628], "ionisation_energy_eV": 5.114, "electron_affinity_eV": 3.244}, "values": {"electron_barrier_eV": 1.274, "hole_barrier_eV": 0.596, "work_function_of_slab_underside_eV": 4.434, "vacuum_level_change_on_adding_sheet_eV": 0.259, "rigid_work_of_separation_J_per_m2": 3.808, "spacing_between_outer_planes_A": 2.408}, "cells": [{"contact_thickness": "6 planes", "contact_strains": [0.0381, -0.0124], "area_A2": 139.51, "weight": 0.5, "values": {"electron_barrier_eV": 1.145, "hole_barrier_eV": 0.726, "work_function_of_slab_underside_eV": 4.432, "vacuum_level_change_on_adding_sheet_eV": 0.129, "rigid_work_of_separation_J_per_m2": 3.843, "spacing_between_outer_planes_A": 2.431}, "largest_force_eV_per_A": 0.036, "structure_from_learned_potential": {"cell_A": [[0.0, 9.256, 0.0], [-15.073, -4.628, 0.0], [0.0, 0.0, 27.877]], "symbols": ["Ge", "Ge", "Se", "Se", "Ge", "Ge", "Se", "Se", "Ge", "Ge", "Se", "Se", "Ge", "Ge", "Se", "Se", "Ge", "Ge", "Se", "Se", "Ge", "Ge", "Se", "Se", "Ge", "Ge", "Se", "Se", "Ge", "Ge", "Se", "Se", "Ta", "Ta", "Ta", "Ta", "Ta", "Ta", "Ta", "Ta", "Ta", "Ta", "N", "N", "N", "N", "N", "N", "N", "N", "N", "N", "Ta", "Ta", "Ta", "Ta", "Ta", "Ta", "Ta", "Ta", "Ta", "Ta", "N", "N", "N", "N", "N", "N", "N", "N", "N", "N", "Ta", "Ta", "Ta", "Ta", "Ta", "Ta", "Ta", "Ta", "Ta", "Ta", "N", "N", "N", "N", "N", "N", "N", "N", "N", "N", "Ta", "Ta", "Ta", "Ta", "Ta", "Ta", "Ta", "Ta", "Ta", "Ta", "N", "N", "N", "N", "N", "N", "N", "N", "N", "N", "Ta", "Ta", "Ta", "Ta", "Ta", "Ta", "Ta", "Ta", "Ta", "Ta", "N", "N", "N", "N", "N", "N", "N", "N", "N", "N", "Ta", "Ta", "Ta", "Ta", "Ta", "Ta", "Ta", "Ta", "Ta", "Ta", "N", "N", "N", "N", "N", "N", "N", "N", "N", "N"], "positions_A": [[-19.417, 3.165, 16.903], [-18.799, 5.946, 20.144], [-20.418, 3.963, 19.229], [-18.843, 6.363, 17.694], [-20.89, 7.59, 16.838], [-18.309, 9.598, 20.761], [-20.263, 8.002, 20.664], [-18.803, 10.278, 18.136], [-16.737, 3.873, 16.785], [-14.336, 5.643, 19.108], [-16.332, 4.114, 19.089], [-13.598, 4.844, 16.619], [-18.305, 8.442, 16.662], [-14.811, 9.696, 19.632], [-16.407, 8.036, 20.459], [-15.133, 8.955, 16.646], [-14.573, 2.407, 16.686], [-10.679, 5.451, 20.877], [-12.683, 4.052, 20.27], [-10.503, 5.851, 16.634], [-12.804, 7.514, 16.676], [-11.039, 9.99, 19.593], [-12.76, 8.373, 20.002], [-11.976, 10.015, 16.607], [-10.948, 3.192, 18.506], [-6.25, 4.699, 18.73], [-9.074, 3.936, 19.919], [-7.407, 6.829, 16.627], [-9.482, 8.458, 16.656], [-7.313, 10.172, 19.184], [-9.126, 8.562, 19.709], [-8.871, 11.049, 16.642], [-1.554, 4.098, 14.581], [-0.146, 0.001, 14.629], [-4.544, 3.241, 14.473], [-2.991, -1.024, 14.587], [-7.424, 2.236, 14.599], [-5.936, -1.932, 14.602], [-10.542, 1.415, 14.59], [-8.93, -3.024, 14.6], [-13.586, 0.387, 14.55], [-11.955, -3.932, 14.571], [-0.758, 1.976, 14.547], [-14.331, 2.422, 14.636], [-3.738, 1.052, 14.488], [-2.236, 6.121, 14.57], [-6.731, 0.109, 14.54], [-5.232, 5.261, 14.53], [-9.712, -0.864, 14.585], [-8.211, 4.241, 14.573], [-12.777, -1.794, 14.624], [-11.261, 3.346, 14.597], [-0.682, 6.438, 13.163], [-14.247, -2.347, 13.155], [-3.679, 5.557, 13.151], [-2.203, 1.367, 13.157], [-6.687, 4.624, 13.154], [-5.194, 0.456, 13.186], [-9.697, 3.687, 13.145], [-8.192, -0.498, 13.169], [-12.758, 2.74, 13.172], [-11.215, -1.446, 13.18], [-15.004, -0.306, 13.105], [-13.524, 4.798, 13.165], [-2.913, 3.438, 13.065], [-1.438, 8.505, 13.094], [-5.931, 2.502, 13.052], [-4.391, 7.629, 13.086], [-8.918, 1.584, 13.147], [-7.389, 6.683, 13.119], [-11.952, 0.625, 13.125], [-10.432, 5.738, 13.076], [0.0, 0.0, 11.62], [-13.566, 0.463, 11.62], [-3.015, -0.926, 11.62], [-1.507, 4.165, 11.62], [-6.029, -1.851, 11.62], [-4.522, 3.24, 11.62], [-9.044, -2.777, 11.62], [-7.537, 2.314, 11.62], [-12.059, -3.702, 11.62], [-10.551, 1.388, 11.62], [-14.32, 2.545, 11.557], [-12.812, -1.62, 11.557], [-2.261, 6.248, 11.557], [-0.754, 2.082, 11.557], [-5.276, 5.322, 11.557], [-3.768, 1.157, 11.557], [-8.29, 4.396, 11.557], [-6.783, 0.231, 11.557], [-11.305, 3.471, 11.557], [-9.798, -0.694, 11.557], [-14.32, -2.082, 10.057], [-12.812, 3.008, 10.057], [-2.261, 1.62, 10.057], [-0.754, 6.71, 10.057], [-5.276, 0.694, 10.057], [-3.768, 5.785, 10.057], [-8.29, -0.231, 10.057], [-6.783, 4.859, 10.057], [-11.305, -1.157, 10.057], [-9.798, 3.934, 10.057], [-13.566, 5.091, 10.029], [-12.059, 0.926, 10.029], [-1.507, 8.793, 10.029], [-15.073, 0.0, 10.029], [-4.522, 7.867, 10.029], [-3.015, 3.702, 10.029], [-7.537, 6.942, 10.029], [-6.029, 2.777, 10.029], [-10.551, 6.016, 10.029], [-9.044, 1.851, 10.029], [-13.566, 0.463, 8.348], [-12.059, 5.553, 8.348], [-1.507, 4.165, 8.348], [0.0, 9.256, 8.348], [-4.522, 3.24, 8.348], [-3.015, 8.33, 8.348], [-7.537, 2.314, 8.348], [-6.029, 7.405, 8.348], [-10.551, 1.388, 8.348], [-9.044, 6.479, 8.348], [-12.812, -1.62, 8.576], [-11.305, 3.471, 8.576], [-0.754, 2.082, 8.576], [-14.32, 2.545, 8.576], [-3.768, 1.157, 8.576], [-2.261, 6.248, 8.576], [-6.783, 0.231, 8.576], [-5.276, 5.322, 8.576], [-9.798, -0.694, 8.576], [-8.29, 4.396, 8.576], [-12.812, 3.008, 7.153], [-11.305, -1.157, 7.153], [-0.754, 6.71, 7.153], [-14.32, -2.082, 7.153], [-3.768, 5.785, 7.153], [-2.261, 1.62, 7.153], [-6.783, 4.859, 7.153], [-5.276, 0.694, 7.153], [-9.798, 3.934, 7.153], [-8.29, -0.231, 7.153], [-12.059, 0.926, 7.0], [-10.551, 6.016, 7.0], [0.0, 4.628, 7.0], [-13.566, 5.091, 7.0], [-3.015, 3.702, 7.0], [-1.507, 8.793, 7.0], [-6.029, 2.777, 7.0], [-4.522, 7.867, 7.0], [-9.044, 1.851, 7.0], [-7.537, 6.942, 7.0]]}, "structure_after_dft": {"cell_A": [[0.0, 9.256, 0.0], [-15.073, -4.628, 0.0], [0.0, 0.0, 27.877]], "symbols": ["Ge", "Ge", "Se", "Se", "Ge", "Ge", "Se", "Se", "Ge", "Ge", "Se", "Se", "Ge", "Ge", "Se", "Se", "Ge", "Ge", "Se", "Se", "Ge", "Ge", "Se", "Se", "Ge", "Ge", "Se", "Se", "Ge", "Ge", "Se", "Se", "Ta", "Ta", "Ta", "Ta", "Ta", "Ta", "Ta", "Ta", "Ta", "Ta", "N", "N", "N", "N", "N", "N", "N", "N", "N", "N", "Ta", "Ta", "Ta", "Ta", "Ta", "Ta", "Ta", "Ta", "Ta", "Ta", "N", "N", "N", "N", "N", "N", "N", "N", "N", "N", "Ta", "Ta", "Ta", "Ta", "Ta", "Ta", "Ta", "Ta", "Ta", "Ta", "N", "N", "N", "N", "N", "N", "N", "N", "N", "N", "Ta", "Ta", "Ta", "Ta", "Ta", "Ta", "Ta", "Ta", "Ta", "Ta", "N", "N", "N", "N", "N", "N", "N", "N", "N", "N", "Ta", "Ta", "Ta", "Ta", "Ta", "Ta", "Ta", "Ta", "Ta", "Ta", "N", "N", "N", "N", "N", "N", "N", "N", "N", "N", "Ta", "Ta", "Ta", "Ta", "Ta", "Ta", "Ta", "Ta", "Ta", "Ta", "N", "N", "N", "N", "N", "N", "N", "N", "N", "N"], "positions_A": [[-19.395, 3.339, 16.942], [-19.258, 5.954, 20.23], [-21.252, 4.456, 20.086], [-19.275, 6.122, 17.686], [-20.988, 7.642, 16.781], [-18.546, 9.87, 20.472], [-20.428, 8.179, 20.643], [-19.302, 10.255, 17.984], [-16.748, 3.617, 16.746], [-14.792, 5.968, 18.814], [-16.518, 4.241, 19.015], [-13.604, 4.825, 16.625], [-18.313, 8.241, 16.864], [-15.205, 10.004, 19.248], [-16.733, 8.251, 19.949], [-15.059, 8.851, 16.629], [-14.497, 2.337, 16.692], [-11.309, 6.069, 21.169], [-13.201, 4.656, 20.366], [-10.454, 5.77, 16.605], [-12.712, 7.467, 16.706], [-11.546, 10.355, 19.707], [-13.243, 8.773, 20.12], [-11.966, 10.036, 16.626], [-11.388, 3.632, 18.89], [-6.584, 4.631, 18.673], [-9.728, 4.404, 20.532], [-7.345, 6.921, 16.676], [-9.581, 8.379, 16.683], [-7.843, 10.693, 19.725], [-9.652, 9.024, 20.048], [-8.868, 11.157, 16.688], [-1.692, 4.075, 14.709], [-0.246, 0.011, 14.684], [-4.518, 3.192, 14.483], [-3.073, -0.892, 14.535], [-7.516, 2.245, 14.54], [-5.978, -1.868, 14.565], [-10.404, 1.504, 14.672], [-8.774, -2.966, 14.656], [-13.527, 0.322, 14.484], [-11.994, -3.926, 14.492], [-0.719, 1.922, 14.502], [-14.277, 2.288, 14.61], [-3.748, 1.069, 14.478], [-2.176, 6.031, 14.499], [-6.747, 0.126, 14.486], [-5.247, 5.233, 14.456], [-9.686, -0.915, 14.617], [-8.201, 4.267, 14.495], [-12.731, -1.844, 14.662], [-11.268, 3.328, 14.528], [-0.617, 6.4, 13.057], [-14.158, -2.335, 13.085], [-3.673, 5.483, 13.152], [-2.163, 1.319, 13.088], [-6.672, 4.575, 13.11], [-5.199, 0.408, 13.14], [-9.704, 3.66, 13.121], [-8.227, -0.562, 13.136], [-12.772, 2.704, 13.076], [-11.244, -1.453, 13.09], [-15.073, -0.343, 13.243], [-13.572, 4.773, 13.236], [-2.859, 3.366, 13.097], [-1.393, 8.444, 13.14], [-5.931, 2.436, 13.11], [-4.397, 7.524, 13.102], [-8.944, 1.503, 13.118], [-7.375, 6.607, 13.098], [-11.85, 0.664, 13.25], [-10.365, 5.748, 13.213], [0.0, 0.0, 11.702], [-13.566, 0.463, 11.702], [-3.015, -0.926, 11.702], [-1.507, 4.165, 11.702], [-6.029, -1.851, 11.702], [-4.522, 3.24, 11.702], [-9.044, -2.777, 11.702], [-7.537, 2.314, 11.702], [-12.059, -3.702, 11.702], [-10.551, 1.388, 11.702], [-14.32, 2.545, 11.446], [-12.812, -1.62, 11.446], [-2.261, 6.248, 11.446], [-0.754, 2.082, 11.446], [-5.276, 5.322, 11.446], [-3.768, 1.157, 11.446], [-8.29, 4.396, 11.446], [-6.783, 0.231, 11.446], [-11.305, 3.471, 11.446], [-9.798, -0.694, 11.446], [-14.32, -2.082, 9.928], [-12.812, 3.008, 9.928], [-2.261, 1.62, 9.928], [-0.754, 6.71, 9.928], [-5.276, 0.694, 9.928], [-3.768, 5.785, 9.928], [-8.29, -0.231, 9.928], [-6.783, 4.859, 9.928], [-11.305, -1.157, 9.928], [-9.798, 3.934, 9.928], [-13.566, 5.091, 10.114], [-12.059, 0.926, 10.114], [-1.507, 8.793, 10.114], [-15.073, 0.0, 10.114], [-4.522, 7.867, 10.114], [-3.015, 3.702, 10.114], [-7.537, 6.942, 10.114], [-6.029, 2.777, 10.114], [-10.551, 6.016, 10.114], [-9.044, 1.851, 10.114], [-13.566, 0.463, 8.435], [-12.059, 5.553, 8.435], [-1.507, 4.165, 8.435], [0.0, 9.256, 8.435], [-4.522, 3.24, 8.435], [-3.015, 8.33, 8.435], [-7.537, 2.314, 8.435], [-6.029, 7.405, 8.435], [-10.551, 1.388, 8.435], [-9.044, 6.479, 8.435], [-12.812, -1.62, 8.4], [-11.305, 3.471, 8.4], [-0.754, 2.082, 8.4], [-14.32, 2.545, 8.4], [-3.768, 1.157, 8.4], [-2.261, 6.248, 8.4], [-6.783, 0.231, 8.4], [-5.276, 5.322, 8.4], [-9.798, -0.694, 8.4], [-8.29, 4.396, 8.4], [-12.812, 3.008, 7.111], [-11.305, -1.157, 7.111], [-0.754, 6.71, 7.111], [-14.32, -2.082, 7.111], [-3.768, 5.785, 7.111], [-2.261, 1.62, 7.111], [-6.783, 4.859, 7.111], [-5.276, 0.694, 7.111], [-9.798, 3.934, 7.111], [-8.29, -0.231, 7.111], [-12.059, 0.926, 7.02], [-10.551, 6.016, 7.02], [0.0, 4.628, 7.02], [-13.566, 5.091, 7.02], [-3.015, 3.702, 7.02], [-1.507, 8.793, 7.02], [-6.029, 2.777, 7.02], [-4.522, 7.867, 7.02], [-9.044, 1.851, 7.02], [-7.537, 6.942, 7.02]]}}, {"contact_thickness": "7 planes", "contact_strains": [0.0381, -0.0124], "area_A2": 139.51, "weight": 0.5, "values": {"electron_barrier_eV": 1.404, "hole_barrier_eV": 0.466, "work_function_of_slab_underside_eV": 4.437, "vacuum_level_change_on_adding_sheet_eV": 0.389, "rigid_work_of_separation_J_per_m2": 3.773, "spacing_between_outer_planes_A": 2.385}, "largest_force_eV_per_A": 0.018, "structure_from_learned_potential": {"cell_A": [[0.0, 9.256, 0.0], [-15.073, -4.628, 0.0], [0.0, 0.0, 29.432]], "symbols": ["Ge", "Ge", "Se", "Se", "Ge", "Ge", "Se", "Se", "Ge", "Ge", "Se", "Se", "Ge", "Ge", "Se", "Se", "Ge", "Ge", "Se", "Se", "Ge", "Ge", "Se", "Se", "Ge", "Ge", "Se", "Se", "Ge", "Ge", "Se", "Se", "Ta", "Ta", "Ta", "Ta", "Ta", "Ta", "Ta", "Ta", "Ta", "Ta", "N", "N", "N", "N", "N", "N", "N", "N", "N", "N", "Ta", "Ta", "Ta", "Ta", "Ta", "Ta", "Ta", "Ta", "Ta", "Ta", "N", "N", "N", "N", "N", "N", "N", "N", "N", "N", "Ta", "Ta", "Ta", "Ta", "Ta", "Ta", "Ta", "Ta", "Ta", "Ta", "N", "N", "N", "N", "N", "N", "N", "N", "N", "N", "Ta", "Ta", "Ta", "Ta", "Ta", "Ta", "Ta", "Ta", "Ta", "Ta", "N", "N", "N", "N", "N", "N", "N", "N", "N", "N", "Ta", "Ta", "Ta", "Ta", "Ta", "Ta", "Ta", "Ta", "Ta", "Ta", "N", "N", "N", "N", "N", "N", "N", "N", "N", "N", "Ta", "Ta", "Ta", "Ta", "Ta", "Ta", "Ta", "Ta", "Ta", "Ta", "N", "N", "N", "N", "N", "N", "N", "N", "N", "N", "Ta", "Ta", "Ta", "Ta", "Ta", "Ta", "Ta", "Ta", "Ta", "Ta", "N", "N", "N", "N", "N", "N", "N", "N", "N", "N"], "positions_A": [[-19.488, 3.165, 18.447], [-18.911, 5.916, 21.667], [-20.52, 3.994, 20.681], [-18.889, 6.365, 19.235], [-20.914, 7.654, 18.384], [-18.432, 9.642, 22.301], [-20.349, 7.979, 22.204], [-18.913, 10.28, 19.708], [-16.656, 3.833, 18.405], [-14.823, 5.503, 21.204], [-16.558, 3.698, 20.716], [-14.823, 6.026, 18.764], [-18.291, 8.455, 18.252], [-14.848, 9.691, 21.103], [-16.549, 8.103, 21.901], [-15.148, 9.374, 18.226], [-13.727, 3.498, 18.005], [-10.847, 5.379, 22.432], [-12.724, 3.986, 21.63], [-10.72, 5.836, 18.242], [-12.854, 7.581, 18.359], [-11.183, 9.938, 21.201], [-12.876, 8.184, 21.429], [-11.952, 10.113, 18.2], [-10.977, 3.426, 19.819], [-6.334, 4.707, 20.3], [-9.172, 3.97, 21.416], [-7.498, 6.892, 18.199], [-9.554, 8.537, 18.253], [-7.484, 10.174, 20.752], [-9.213, 8.498, 21.258], [-8.854, 11.086, 18.23], [-1.581, 4.295, 16.212], [-0.197, 0.171, 16.354], [-4.603, 3.429, 16.032], [-2.958, -1.015, 16.221], [-7.465, 2.37, 16.169], [-5.964, -1.933, 16.183], [-10.556, 1.468, 16.164], [-8.996, -3.011, 16.196], [-13.583, 0.431, 16.19], [-12.04, -3.944, 16.097], [-0.808, 2.189, 16.102], [-14.293, 2.546, 16.169], [-3.791, 1.203, 16.084], [-2.288, 6.254, 16.26], [-6.775, 0.216, 16.138], [-5.274, 5.373, 16.215], [-9.76, -0.77, 16.178], [-8.257, 4.323, 16.244], [-12.825, -1.76, 16.28], [-11.294, 3.387, 16.232], [-0.741, 6.729, 14.872], [-14.321, -1.978, 14.792], [-3.765, 5.802, 14.765], [-2.28, 1.57, 14.833], [-6.789, 4.87, 14.793], [-5.274, 0.696, 14.86], [-9.79, 3.908, 14.794], [-8.266, -0.264, 14.811], [-12.791, 2.936, 14.746], [-11.37, -1.142, 14.845], [-15.133, 0.037, 14.61], [-13.698, 5.081, 14.681], [-2.976, 3.678, 14.568], [-1.495, 8.788, 14.623], [-6.023, 2.761, 14.537], [-4.48, 7.909, 14.617], [-8.983, 1.829, 14.618], [-7.536, 6.943, 14.636], [-12.042, 0.9, 14.59], [-10.579, 6.038, 14.62], [0.0, 0.0, 13.036], [-13.566, 0.463, 13.036], [-3.015, -0.926, 13.036], [-1.507, 4.165, 13.036], [-6.029, -1.851, 13.036], [-4.522, 3.24, 13.036], [-9.044, -2.777, 13.036], [-7.537, 2.314, 13.036], [-12.059, -3.702, 13.036], [-10.551, 1.388, 13.036], [-14.32, 2.545, 13.261], [-12.812, -1.62, 13.261], [-2.261, 6.248, 13.261], [-0.754, 2.082, 13.261], [-5.276, 5.322, 13.261], [-3.768, 1.157, 13.261], [-8.29, 4.396, 13.261], [-6.783, 0.231, 13.261], [-11.305, 3.471, 13.261], [-9.798, -0.694, 13.261], [-14.32, -2.082, 11.748], [-12.812, 3.008, 11.748], [-2.261, 1.62, 11.748], [-0.754, 6.71, 11.748], [-5.276, 0.694, 11.748], [-3.768, 5.785, 11.748], [-8.29, -0.231, 11.748], [-6.783, 4.859, 11.748], [-11.305, -1.157, 11.748], [-9.798, 3.934, 11.748], [-13.566, 5.091, 11.474], [-12.059, 0.926, 11.474], [-1.507, 8.793, 11.474], [-15.073, 0.0, 11.474], [-4.522, 7.867, 11.474], [-3.015, 3.702, 11.474], [-7.537, 6.942, 11.474], [-6.029, 2.777, 11.474], [-10.551, 6.016, 11.474], [-9.044, 1.851, 11.474], [-13.566, 0.463, 9.979], [-12.059, 5.553, 9.979], [-1.507, 4.165, 9.979], [0.0, 9.256, 9.979], [-4.522, 3.24, 9.979], [-3.015, 8.33, 9.979], [-7.537, 2.314, 9.979], [-6.029, 7.405, 9.979], [-10.551, 1.388, 9.979], [-9.044, 6.479, 9.979], [-12.812, -1.62, 10.092], [-11.305, 3.471, 10.092], [-0.754, 2.082, 10.092], [-14.32, 2.545, 10.092], [-3.768, 1.157, 10.092], [-2.261, 6.248, 10.092], [-6.783, 0.231, 10.092], [-5.276, 5.322, 10.092], [-9.798, -0.694, 10.092], [-8.29, 4.396, 10.092], [-12.812, 3.008, 8.371], [-11.305, -1.157, 8.371], [-0.754, 6.71, 8.371], [-14.32, -2.082, 8.371], [-3.768, 5.785, 8.371], [-2.261, 1.62, 8.371], [-6.783, 4.859, 8.371], [-5.276, 0.694, 8.371], [-9.798, 3.934, 8.371], [-8.29, -0.231, 8.371], [-12.059, 0.926, 8.53], [-10.551, 6.016, 8.53], [0.0, 4.628, 8.53], [-13.566, 5.091, 8.53], [-3.015, 3.702, 8.53], [-1.507, 8.793, 8.53], [-6.029, 2.777, 8.53], [-4.522, 7.867, 8.53], [-9.044, 1.851, 8.53], [-7.537, 6.942, 8.53], [-12.059, 5.553, 7.136], [-10.551, 1.388, 7.136], [-15.073, 4.628, 7.136], [-13.566, 0.463, 7.136], [-3.015, 8.33, 7.136], [-1.507, 4.165, 7.136], [-6.029, 7.405, 7.136], [-4.522, 3.24, 7.136], [-9.044, 6.479, 7.136], [-7.537, 2.314, 7.136], [-11.305, 3.471, 7.0], [-9.798, -0.694, 7.0], [-14.32, 2.545, 7.0], [-12.812, -1.62, 7.0], [-2.261, 6.248, 7.0], [-0.754, 2.082, 7.0], [-5.276, 5.322, 7.0], [-3.768, 1.157, 7.0], [-8.29, 4.396, 7.0], [-6.783, 0.231, 7.0]]}, "structure_after_dft": {"cell_A": [[0.0, 9.256, 0.0], [-15.073, -4.628, 0.0], [0.0, 0.0, 29.432]], "symbols": ["Ge", "Ge", "Se", "Se", "Ge", "Ge", "Se", "Se", "Ge", "Ge", "Se", "Se", "Ge", "Ge", "Se", "Se", "Ge", "Ge", "Se", "Se", "Ge", "Ge", "Se", "Se", "Ge", "Ge", "Se", "Se", "Ge", "Ge", "Se", "Se", "Ta", "Ta", "Ta", "Ta", "Ta", "Ta", "Ta", "Ta", "Ta", "Ta", "N", "N", "N", "N", "N", "N", "N", "N", "N", "N", "Ta", "Ta", "Ta", "Ta", "Ta", "Ta", "Ta", "Ta", "Ta", "Ta", "N", "N", "N", "N", "N", "N", "N", "N", "N", "N", "Ta", "Ta", "Ta", "Ta", "Ta", "Ta", "Ta", "Ta", "Ta", "Ta", "N", "N", "N", "N", "N", "N", "N", "N", "N", "N", "Ta", "Ta", "Ta", "Ta", "Ta", "Ta", "Ta", "Ta", "Ta", "Ta", "N", "N", "N", "N", "N", "N", "N", "N", "N", "N", "Ta", "Ta", "Ta", "Ta", "Ta", "Ta", "Ta", "Ta", "Ta", "Ta", "N", "N", "N", "N", "N", "N", "N", "N", "N", "N", "Ta", "Ta", "Ta", "Ta", "Ta", "Ta", "Ta", "Ta", "Ta", "Ta", "N", "N", "N", "N", "N", "N", "N", "N", "N", "N", "Ta", "Ta", "Ta", "Ta", "Ta", "Ta", "Ta", "Ta", "Ta", "Ta", "N", "N", "N", "N", "N", "N", "N", "N", "N", "N"], "positions_A": [[-19.49, 3.361, 18.446], [-19.017, 5.994, 21.723], [-20.948, 4.447, 21.952], [-19.268, 6.038, 19.194], [-20.952, 7.67, 18.35], [-18.378, 10.038, 21.997], [-20.195, 8.19, 22.176], [-19.181, 10.316, 19.538], [-16.587, 3.721, 18.399], [-15.343, 5.292, 21.181], [-16.687, 3.209, 20.687], [-15.537, 5.992, 18.72], [-18.297, 8.238, 18.376], [-14.758, 10.005, 20.83], [-16.516, 8.506, 21.523], [-15.12, 9.361, 18.152], [-13.734, 3.381, 17.965], [-11.47, 5.701, 22.677], [-13.151, 4.097, 21.758], [-10.691, 5.847, 18.208], [-12.919, 7.48, 18.289], [-11.254, 10.045, 21.252], [-12.881, 8.355, 21.503], [-11.978, 9.996, 18.176], [-11.251, 3.333, 20.232], [-6.416, 4.663, 20.277], [-9.676, 4.365, 21.812], [-7.433, 6.978, 18.238], [-9.619, 8.533, 18.264], [-7.603, 10.542, 21.356], [-9.307, 8.792, 21.655], [-8.923, 11.142, 18.254], [-1.604, 4.307, 16.181], [-0.133, 0.114, 16.316], [-4.594, 3.478, 16.033], [-2.924, -1.121, 16.16], [-7.6, 2.488, 16.151], [-5.956, -2.041, 16.151], [-10.501, 1.605, 16.204], [-8.908, -3.029, 16.207], [-13.541, 0.326, 16.085], [-12.035, -3.9, 16.034], [-0.795, 2.191, 16.023], [-14.26, 2.57, 16.106], [-3.809, 1.186, 16.041], [-2.264, 6.202, 16.322], [-6.788, 0.245, 16.024], [-5.261, 5.351, 16.281], [-9.783, -0.71, 16.152], [-8.239, 4.364, 16.335], [-12.817, -1.79, 16.269], [-11.318, 3.438, 16.232], [-0.783, 6.814, 14.871], [-14.325, -1.899, 14.79], [-3.75, 5.785, 14.765], [-2.274, 1.54, 14.85], [-6.792, 4.915, 14.787], [-5.288, 0.7, 14.811], [-9.75, 3.904, 14.815], [-8.288, -0.265, 14.802], [-12.794, 3.032, 14.674], [-11.375, -1.128, 14.798], [-15.178, 0.132, 14.589], [-13.72, 5.135, 14.663], [-2.957, 3.638, 14.569], [-1.491, 8.838, 14.618], [-6.04, 2.761, 14.605], [-4.548, 7.913, 14.626], [-9.005, 1.787, 14.592], [-7.576, 6.986, 14.61], [-11.997, 0.96, 14.636], [-10.519, 6.046, 14.632], [0.0, 0.0, 13.025], [-13.566, 0.463, 13.025], [-3.015, -0.926, 13.025], [-1.507, 4.165, 13.025], [-6.029, -1.851, 13.025], [-4.522, 3.24, 13.025], [-9.044, -2.777, 13.025], [-7.537, 2.314, 13.025], [-12.059, -3.702, 13.025], [-10.551, 1.388, 13.025], [-14.32, 2.545, 13.228], [-12.812, -1.62, 13.228], [-2.261, 6.248, 13.228], [-0.754, 2.082, 13.228], [-5.276, 5.322, 13.228], [-3.768, 1.157, 13.228], [-8.29, 4.396, 13.228], [-6.783, 0.231, 13.228], [-11.305, 3.471, 13.228], [-9.798, -0.694, 13.228], [-14.32, -2.082, 11.699], [-12.812, 3.008, 11.699], [-2.261, 1.62, 11.699], [-0.754, 6.71, 11.699], [-5.276, 0.694, 11.699], [-3.768, 5.785, 11.699], [-8.29, -0.231, 11.699], [-6.783, 4.859, 11.699], [-11.305, -1.157, 11.699], [-9.798, 3.934, 11.699], [-13.566, 5.091, 11.441], [-12.059, 0.926, 11.441], [-1.507, 8.793, 11.441], [-15.073, 0.0, 11.441], [-4.522, 7.867, 11.441], [-3.015, 3.702, 11.441], [-7.537, 6.942, 11.441], [-6.029, 2.777, 11.441], [-10.551, 6.016, 11.441], [-9.044, 1.851, 11.441], [-13.566, 0.463, 9.933], [-12.059, 5.553, 9.933], [-1.507, 4.165, 9.933], [0.0, 9.256, 9.933], [-4.522, 3.24, 9.933], [-3.015, 8.33, 9.933], [-7.537, 2.314, 9.933], [-6.029, 7.405, 9.933], [-10.551, 1.388, 9.933], [-9.044, 6.479, 9.933], [-12.812, -1.62, 10.09], [-11.305, 3.471, 10.09], [-0.754, 2.082, 10.09], [-14.32, 2.545, 10.09], [-3.768, 1.157, 10.09], [-2.261, 6.248, 10.09], [-6.783, 0.231, 10.09], [-5.276, 5.322, 10.09], [-9.798, -0.694, 10.09], [-8.29, 4.396, 10.09], [-12.812, 3.008, 8.431], [-11.305, -1.157, 8.431], [-0.754, 6.71, 8.431], [-14.32, -2.082, 8.431], [-3.768, 5.785, 8.431], [-2.261, 1.62, 8.431], [-6.783, 4.859, 8.431], [-5.276, 0.694, 8.431], [-9.798, 3.934, 8.431], [-8.29, -0.231, 8.431], [-12.059, 0.926, 8.424], [-10.551, 6.016, 8.424], [0.0, 4.628, 8.424], [-13.566, 5.091, 8.424], [-3.015, 3.702, 8.424], [-1.507, 8.793, 8.424], [-6.029, 2.777, 8.424], [-4.522, 7.867, 8.424], [-9.044, 1.851, 8.424], [-7.537, 6.942, 8.424], [-12.059, 5.553, 7.113], [-10.551, 1.388, 7.113], [-15.073, 4.628, 7.113], [-13.566, 0.463, 7.113], [-3.015, 8.33, 7.113], [-1.507, 4.165, 7.113], [-6.029, 7.405, 7.113], [-4.522, 3.24, 7.113], [-9.044, 6.479, 7.113], [-7.537, 2.314, 7.113], [-11.305, 3.471, 7.009], [-9.798, -0.694, 7.009], [-14.32, 2.545, 7.009], [-12.812, -1.62, 7.009], [-2.261, 6.248, 7.009], [-0.754, 2.082, 7.009], [-5.276, 5.322, 7.009], [-3.768, 1.157, 7.009], [-8.29, 4.396, 7.009], [-6.783, 0.231, 7.009]]}}], "notes_on_the_results": {"notes": ["in the first cell, the atoms of the sheet's lowest plane lie from 2.05 to 4.33 Å over the contact's top plane, and the barriers are means over places that differ by up to 0.38 eV", "in the second cell, the atoms of the sheet's lowest plane lie from 1.80 to 4.07 Å over the contact's top plane, and the barriers are means over places that differ by up to 0.42 eV", "a bond in the sheet has changed by over 10%, so the barriers only say where the free sheet's edges would lie"]}, "run_times": ["starting structure from the learned potential PET-MAD, 2 runs (152 to 172 atoms): 159 to 220 s each on 16 vCPUs (AMD EPYC).", "r²SCAN+rVV10 relaxation in our DFT code, 4 runs (152 to 172 atoms): 1,002 to 5,527 s each on 60 vCPUs (AMD EPYC, Intel Xeon).", "r²SCAN+rVV10 single point in our DFT code, 2 runs (152 to 172 atoms): 382 to 813 s each on 60 vCPUs (Intel Xeon).", "r²SCAN+rVV10 single points on the whole and its two parts in our DFT code, 2 runs (152 to 172 atoms): 346 to 690 s each on 60 vCPUs (Intel Xeon)."]}